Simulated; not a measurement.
{"formula": "Ca3ZrSi2O9", "space_group": "P2_1/c", "property": "large polarons", "method": {"name": "r²SCAN, by Fröhlich's model and Feynman's solution of it, from the band masses, the Born charges and the vibrations at Γ", "program": "dft", "known_error": "In our tests on six simple semiconductors and halides, the electrons' coupling lay within 20% of the value that follows from measurements in five (listed by Devreese, arXiv:cond-mat/0004497) and was half of it in CuCl (whose measured phonon we took from memory), and holes, edges of d or f bands and compounds of Pb, Bi or Po weren't tested."}, "notes": ["Masses are in electron masses, at the polar phonons' energy from each band edge, and α is the Fröhlich coupling. The model leaves out short-range forces, which can trap a carrier whatever its α.", "Here k is in the reciprocal vectors of the cell that is given.", "The remaining notes are on the crystal's structure and ground state.", "The gap in r²SCAN is typically 20 to 30% too narrow, by our tests."], "values": {"electron_frohlich_coupling": 7.54, "electron_polaron_binding_meV": null, "electron_polaron_mass_m_e": null, "hole_frohlich_coupling": null, "hole_polaron_binding_meV": null, "hole_polaron_mass_m_e": null, "mean_longitudinal_polar_phonon_meV": 64}, "structure": {"cell": {"a": 7.374, "b": 10.181, "c": 10.425, "beta": 91.09}, "sites": [["Ca", "4e", 0.1183, 0.1721, 0.0883], ["Ca", "4e", 0.3646, 0.0788, 0.3871], ["Ca", "4e", 0.3732, 0.6955, 0.4003], ["Zr", "4e", 0.1228, 0.5643, 0.1149], ["Si", "4e", 0.1674, 0.6234, 0.6833], ["Si", "4e", 0.4017, 0.1352, 0.809], ["O", "4e", 0.0856, 0.0047, 0.2532], ["O", "4e", 0.095, 0.111, 0.511], ["O", "4e", 0.1063, 0.7363, 0.2436], ["O", "4e", 0.1418, 0.6191, 0.5308], ["O", "4e", 0.3061, 0.5002, 0.2631], ["O", "4e", 0.3425, 0.6083, 0.0154], ["O", "4e", 0.3557, 0.235, 0.2246], ["O", "4e", 0.3792, 0.1679, 0.9585], ["O", "4e", 0.3834, 0.6063, 0.7265]], "relaxed_in": "r²SCAN", "starting_structure": "a measured one from the Crystallography Open Database"}, "ground_state": {"method": "r²SCAN", "program": "dft", "energy_above_hull_meV_per_atom": 0, "magnetic_order": "none"}, "notes_on_the_results": {"notes": ["ε∞ is 3.12 and ε₀ is 11.6, and 1/ε∞ − 1/ε₀, as a mean over directions, is 0.234. The longitudinal polar modes that screen most lie between 32 and 132 meV. One mean stands for them only roughly.", "Electrons, at Γ: the conductivity mass is 13, and α uses ⟨√m⟩² = 4.4. Summed over the polar modes, α is 7.54, and with a mean phonon of 63 meV the length √(ħ/2mω) is 3.7 Å. The polaron is bound by 564 meV, and its mass is 380. With the band's anisotropy, the coupling adds to the polaron's mass, to first order, as α = 9.11 would in a round band. By direction and band, the masses run from about 1.9 to 10 or more, so one mass stands for them only roughly. The polaron's binding and mass count as no value, since so strongly coupled a carrier may well trap itself and hop, which a large polaron's model doesn't describe. Many carriers would lie further from the edge than the band was followed, so the conductivity mass and the polaron's mass are rough. Another valley at the zone-boundary point k = (0.5, 0.5, −0.5), 0.06 eV further from the gap, is left out.", "Holes, at a point near k = (0.5, 0.26, 0): the conductivity mass is 5.3, and α uses ⟨√m⟩² = 6.0. Summed over the polar modes, α is 8.76, and with a mean phonon of 63 meV the length √(ħ/2mω) is 3.2 Å. The polaron is bound by 698 meV, and its mass is 530. With the band's anisotropy, the coupling adds to the polaron's mass, to first order, as α = 11.90 would in a round band. By direction and band, the masses run from about 2.6 to 26 or more, so one mass stands for them only roughly. The polaron's binding and mass are unsure, since so strongly coupled a carrier may well trap itself and hop, which a large polaron's model doesn't describe. None of these numbers for the holes counts as a value, since in some directions their band turns back short of the energy at which its mass is fitted, so that the fitted masses jump from one direction to the next.", "Each band within 0.12 eV of an edge is calculated out to 0.4 Å⁻¹ from it, and interpolated smoothly between the calculated directions. The conductivity mass is from the carriers' mean squared speed in those bands, by Boltzmann's weights. Their kT is set to two fifths of the phonons' energy, so that a parabolic band's current would be carried at that energy.", "For the coupling and the range of masses, a band is taken as a parabola in each direction, which understates α and the polaron's mass where it flattens further out. Where it doesn't reach the phonons' energy, the parabola is fitted where it comes nearest to that, and is rough. In the coupling, a split-off band counts by its Boltzmann factor at 300 K, or is left out if it's over 0.04 eV away and flat in some direction. A polaron's mass is the conductivity mass times the factor that Feynman's whole solution gives for the ellipsoid that best fits its band."]}, "run_times": {"this_property": ["r²SCAN DFPT Γ-point phonons, permittivity and Born charges with their ground state (60 atoms, 12 k-points, further k-points of its own for the field's response): 5.7 min on 16 vCPUs (AMD EPYC).", "r²SCAN single point with band energies, 6 runs (60 atoms, 12 k-points): from 9 s (bands at 1 k-point) to 2.1 min (bands at 105 k-points) on 16 vCPUs, summing to 4.9 min.", "Together these used 2.8 vCPU-hours."]}}